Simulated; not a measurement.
{"formula": "VO2", "space_group": "Pnma", "property": "core-level shift in X-ray photoemission", "of": {"line": "O 1s", "reference": "IrO₂, in space group 136"}, "method": {"name": "r²SCAN without a U or spin–orbit coupling, with a core electron lifted to the Fermi level on one atom in a supercell of 72 atoms, and the valence electrons relaxed (ΔSCF). Our own script subtracts the reference crystal's result", "program": "VASP 6.6.1", "known_error": "Our only tests on magnets were ten lines of Fe, Co, Ni, NiO, Co₃Sn₂S₂, CuBi₂O₄ and VN (to which r²SCAN gives moments), of which divalent Cu's lay 1.5 eV below the measured one, and the others from 0.7 below to 0.4 above, while in ionic oxides without moments most lines were about 1 eV too high."}, "notes": ["The spins were started in the crystal's ferromagnetic order, but without its U. The reference, IrO₂, is calculated with no moments allowed, so any shift includes what the moments themselves do.", "The sites of O are numbered as the structure lists them, and a value without a site is the mean over its atoms.", "A positive shift is a higher binding energy than the reference's. The initial-state part is from the level's depth in the ground state, and the screening part is positive where the hole is screened less well than in the reference. Satellites, vibrations and surfaces are left out.", "The level's depth is from the crystal's own cell, and the screening part from two runs of the supercell with the same settings, with the hole and without. There the hole's atom is a species of its own, and the others may have softer PAW files.", "The reference was calculated at its measured structure.", "The remaining notes are on the crystal's structure and ground state.", "A real form can lie above another if it is made at high pressure or temperature. DFT can also misrank two forms, as r²SCAN puts rutile above anatase, and hcp Co above bcc.", "r²SCAN+U can choose the wrong magnetic order, or give one to a crystal that really has none.", "A U can give moments to a compound with one d electron that really has none, as it does the metal SrVO₃, and VO₂, whose ions really pair."], "caution": "Some of these results are doubtful; see the notes after them.", "structure": {"cell": {"a": 9.379, "b": 2.85, "c": 4.795}, "sites": [["V", "4c", 0.1368, 0.25, 0.0767], ["O", "4c", 0.2691, 0.25, 0.3664], ["O", "4c", 0.4735, 0.25, 0.7109]], "relaxed_in": "r²SCAN+U (U = 1 eV on V)", "starting_structure": "a measured one from the Crystallography Open Database"}, "values": {"binding_energy_from_the_fermi_level_eV": 529.08, "binding_energy_shift_eV": -0.92, "initial_state_part_eV": -1.0, "screening_part_eV": 0.09, "binding_energy_from_the_fermi_level_by_site_eV": {"O1": 529.28, "O2": 528.89}, "binding_energy_shift_by_site_eV": {"O1": -0.72, "O2": -1.11}, "initial_state_part_by_site_eV": {"O1": -0.89, "O2": -1.12}, "screening_part_by_site_eV": {"O1": 0.17, "O2": 0.01}, "counted_from": "the Fermi level", "reference_counted_from": "the Fermi level"}, "ground_state": {"method": "r²SCAN+U", "program": "our DFT code", "energy_above_hull_meV_per_atom": 81, "magnetic_order": "ferromagnetic"}, "notes_on_the_results": {"notes": ["A magnetic oxide or halide that has no gap here may be a false metal, whose orbitals can rearrange throughout the supercell once the hole lowers the symmetry, and so make the hole too cheap. A cell of 24 atoms gives the same cost within 0.1 eV, which shows no sign of such a rearrangement. It doesn't tell whether the real crystal has a gap.", "The remaining notes are on the crystal's structure and ground state.", "Started from a learned potential's guess instead, DFT relaxes the crystal into another form, with space group Pnma and 10.74 Å³ per atom, which is 27 meV per atom lower.", "The crystal lies 81 meV per atom above another structure of this formula, one from our own calculations in space group P2_1/c.", "Another structure of this formula, a measured one (COD 3000344) in space group P2_1/c, lies 72 meV per atom below the crystal.", "The crystal comes out as a metal with its U, which suits insulators: a U favours moments, and an order of charges or orbitals that would open a gap can be missed."]}, "run_times": {"this_property": ["VASP, r²SCAN ground state with its core levels, 2 runs: 61 s (6 atoms, 1,408 k-points) and 6.8 min (12 atoms, 704 k-points, spin-polarised) on 16 vCPUs (AMD EPYC).", "VASP, r²SCAN ΔSCF core-level binding energy from a ground state and a core-hole run, 5 runs: from 8.5 min (24 atoms, 108 k-points, spin-polarised) to 94 min (72 atoms, 32 k-points, spin-polarised) on 16 vCPUs, summing to 3.7 h.", "Together these used 62 vCPU-hours.", "Its runs, timed or not, include those on its reference."]}}